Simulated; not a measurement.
{"material": "amorphous Si₀.₇La₀.₃O₁.₈₅ on GaN", "family": "amorphous insulators on GaN and silicon carbide", "design": {"channel": "GaN", "host": "Si", "guest": "La", "share": 0.3, "nitrogen": 0}, "what": "one periodic stack of amorphous Si₀.₇La₀.₃O₁.₈₅ and GaN(0001), with two interfaces", "formula": "Ga120La12H18N120O83Si28", "method": "Quenched from the melt with the learned potential PET-MAD, and partly relaxed in r²SCAN with the channel's inner planes held. The barriers use this stack's line-up, HSE06 edges for the channel, and dielectric-dependent PBE0 edges for the vibrating glass. The channel is two mirrored halves, whose backs are capped with hydrogen and face each other across a gap.", "check_against_measurements": {"summary": "Barriers for holes were compared with 18 photoemission values from three groups, mostly of simple oxides on GaN. A change of insulator within one group's values was 0.63 eV off, against 1.03 eV for predicting no change, but among the metal oxides alone it was hardly better than predicting no change. Barriers for electrons failed the same check (1.6 eV off, no better than no change), and oxynitrides, the interface's own dipole and the other properties are unchecked.", "properties": {"barrier for holes": {"bar": "missed, with an error in a change of 0.63 eV, where 0.5 was allowed and predicting no change gives 1.03", "least_change_taken_as_resolved": "0.65 eV"}}, "failed": {"barrier for electrons": "an error in a change of 1.63 eV, against a bar of 0.50 and 1.60 for predicting no change"}}, "known_limit": "Against 12 measured cases on GaN and SiC, ten of this method's conduction edges were within about 0.8 eV, as often high as low. MgO's was about 3 eV too low, and that of an oxide of Al and Ti 1.5 eV too high. So a change in the barrier for electrons between insulators was no better than predicting none.", "caveats": ["By our own rule, a cell is partly crystallised if its cations' strongest Bragg peak is over half a perfect crystal's. Glassy ones have 0.15 to 0.4 of it, and some lie between.", "The hybrid's gaps of these glasses can miss those of real films by about 2 eV either way. Silica's is 9.9 eV against a measured 8.9 (Afanas'ev and Stesmans, 2000), and MgO's barriers on GaN are 2.3 eV for holes and 0.1 for electrons, against a measured 1.2 and 2.8 (Supardan and colleagues, 2019)."], "against_photoemission": "This very pair wasn't compared. In the check's SiO₂ on GaN, the barrier for holes is within 0.1 eV of the median of 2 series of measurements (whose values span 1.2 eV). This design may miss by another amount.", "quench_ps": 13.8, "partly_crystallised": false, "strongest_bragg_peak_of_the_cations": 0.185, "barriers_ev": {"electrons": 2.658, "holes": 2.097}, "r2scan_gap_at_one_k_point_ev": 2.021, "largest_force_left_ev_angstrom": 0.115, "structure_from_learned_potential": {"lattice_angstrom": [[9.567, 5.524, 0.0], [-9.567, 5.524, 0.0], [0.0, 0.0, 47.117]], "sites_fractional": [["Ga", 0.9988, 0.5028, 0.5919], ["Ga", 0.1656, 0.8361, 0.5967], ["Ga", 0.9838, 0.9847, 0.5963], ["Ga", 0.1664, 0.3331, 0.5956], ["Ga", 0.3293, 0.6682, 0.5941], ["Ga", 0.3279, 0.1654, 0.5957], ["Ga", 0.4999, 0.502, 0.5952], ["Ga", 0.6653, 0.8375, 0.5969], ["Ga", 0.4978, 0.0022, 0.5923], ["Ga", 0.6645, 0.3343, 0.5921], ["Ga", 0.8337, 0.6684, 0.5968], ["Ga", 0.8315, 0.1677, 0.5979], ["N", 0.166, 0.6704, 0.5811], ["N", 0.3317, 0.0035, 0.5814], ["N", 0.156, 0.1597, 0.5832], ["N", 0.3315, 0.501, 0.5821], ["N", 0.4982, 0.833, 0.5811], ["N", 0.4957, 0.3335, 0.5814], ["N", 0.6669, 0.6703, 0.5838], ["N", 0.8264, 0.0014, 0.5818], ["N", 0.6673, 0.1678, 0.5814], ["N", 0.8307, 0.5029, 0.5802], ["N", 0.9972, 0.8286, 0.5815], ["N", 1.0, 0.3332, 0.5826], ["Ga", 0.1671, 0.6682, 0.5399], ["Ga", 0.3325, 0.0004, 0.5401], ["Ga", 0.1647, 0.1651, 0.5411], ["Ga", 0.3329, 0.5, 0.5403], ["Ga", 0.5005, 0.833, 0.54], ["Ga", 0.4989, 0.333, 0.54], ["Ga", 0.6675, 0.6678, 0.5411], ["Ga", 0.8323, 0.0003, 0.5407], ["Ga", 0.6678, 0.1667, 0.54], ["Ga", 0.8331, 0.5014, 0.5395], ["Ga", 0.9997, 0.8325, 0.5405], ["Ga", 0.9997, 0.3322, 0.5406], ["N", 0.0, 0.5, 0.5268], ["N", 0.1667, 0.8333, 0.5268], ["N", 0.0, 0.0, 0.5268], ["N", 0.1667, 0.3333, 0.5268], ["N", 0.3333, 0.6667, 0.5268], ["N", 0.3333, 0.1667, 0.5268], ["N", 0.5, 0.5, 0.5268], ["N", 0.6667, 0.8333, 0.5268], ["N", 0.5, 0.0, 0.5268], ["N", 0.6667, 0.3333, 0.5268], ["N", 0.8333, 0.6667, 0.5268], ["N", 0.8333, 0.1667, 0.5268], ["Ga", 0.0, 0.5, 0.4852], ["Ga", 0.1667, 0.8333, 0.4852], ["Ga", 0.0, 0.0, 0.4852], ["Ga", 0.1667, 0.3333, 0.4852], ["Ga", 0.3333, 0.6667, 0.4852], ["Ga", 0.3333, 0.1667, 0.4852], ["Ga", 0.5, 0.5, 0.4852], ["Ga", 0.6667, 0.8333, 0.4852], ["Ga", 0.5, 0.0, 0.4852], ["Ga", 0.6667, 0.3333, 0.4852], ["Ga", 0.8333, 0.6667, 0.4852], ["Ga", 0.8333, 0.1667, 0.4852], ["N", 0.1667, 0.6667, 0.4717], ["N", 0.3333, 1.0, 0.4717], ["N", 0.1667, 0.1667, 0.4717], ["N", 0.3333, 0.5, 0.4717], ["N", 0.5, 0.8333, 0.4717], ["N", 0.5, 0.3333, 0.4717], ["N", 0.6667, 0.6667, 0.4717], ["N", 0.8333, 1.0, 0.4717], ["N", 0.6667, 0.1667, 0.4717], ["N", 0.8333, 0.5, 0.4717], ["N", 0.0, 0.8333, 0.4717], ["N", 1.0, 0.3333, 0.4717], ["Ga", 0.1667, 0.6667, 0.4301], ["Ga", 0.3333, 1.0, 0.4301], ["Ga", 0.1667, 0.1667, 0.4301], ["Ga", 0.3333, 0.5, 0.4301], ["Ga", 0.5, 0.8333, 0.4301], ["Ga", 0.5, 0.3333, 0.4301], ["Ga", 0.6667, 0.6667, 0.4301], ["Ga", 0.8333, 1.0, 0.4301], ["Ga", 0.6667, 0.1667, 0.4301], ["Ga", 0.8333, 0.5, 0.4301], ["Ga", 0.0, 0.8333, 0.4301], ["Ga", 1.0, 0.3333, 0.4301], ["N", 0.0, 0.5, 0.4165], ["N", 0.1667, 0.8333, 0.4165], ["N", 0.0, 0.0, 0.4165], ["N", 0.1667, 0.3333, 0.4165], ["N", 0.3333, 0.6667, 0.4165], ["N", 0.3333, 0.1667, 0.4165], ["N", 0.5, 0.5, 0.4165], ["N", 0.6667, 0.8333, 0.4165], ["N", 0.5, 0.0, 0.4165], ["N", 0.6667, 0.3333, 0.4165], ["N", 0.8333, 0.6667, 0.4165], ["N", 0.8333, 0.1667, 0.4165], ["Ga", 0.0, 0.5, 0.375], ["Ga", 0.1667, 0.8333, 0.375], ["Ga", 0.0, 0.0, 0.375], ["Ga", 0.1667, 0.3333, 0.375], ["Ga", 0.3333, 0.6667, 0.375], ["Ga", 0.3333, 0.1667, 0.375], ["Ga", 0.5, 0.5, 0.375], ["Ga", 0.6667, 0.8333, 0.375], ["Ga", 0.5, 0.0, 0.375], ["Ga", 0.6667, 0.3333, 0.375], ["Ga", 0.8333, 0.6667, 0.375], ["Ga", 0.8333, 0.1667, 0.375], ["N", 0.1667, 0.6667, 0.3614], ["N", 0.3333, 1.0, 0.3614], ["N", 0.1667, 0.1667, 0.3614], ["N", 0.3333, 0.5, 0.3614], ["N", 0.5, 0.8333, 0.3614], ["N", 0.5, 0.3333, 0.3614], ["N", 0.6667, 0.6667, 0.3614], ["N", 0.8333, 1.0, 0.3614], ["N", 0.6667, 0.1667, 0.3614], ["N", 0.8333, 0.5, 0.3614], ["N", 0.0, 0.8333, 0.3614], ["N", 1.0, 0.3333, 0.3614], ["H", 0.3333, 1.0, 0.3398], ["H", 0.1667, 0.1667, 0.3398], ["H", 0.3333, 0.5, 0.3398], ["H", 0.5, 0.8333, 0.3398], ["H", 0.6667, 0.6667, 0.3398], ["H", 0.6667, 0.1667, 0.3398], ["H", 0.8333, 0.5, 0.3398], ["H", 0.0, 0.8333, 0.3398], ["H", 1.0, 0.3333, 0.3398], ["Ga", 0.0023, 0.496, 0.0012], ["Ga", 0.1633, 0.8293, 0.0007], ["Ga", 0.9989, 0.9964, 0.9984], ["Ga", 0.1655, 0.3281, 0.9993], ["Ga", 0.3336, 0.6626, 0.0012], ["Ga", 0.3316, 0.1695, 0.0014], ["Ga", 0.5024, 0.4995, 0.004], ["Ga", 0.6654, 0.8305, 0.0017], ["Ga", 0.4905, 0.9904, 0.9969], ["Ga", 0.6625, 0.3286, 0.9996], ["Ga", 0.8337, 0.6633, 0.0017], ["Ga", 0.8315, 0.1627, 0.001], ["N", 0.1664, 0.6633, 0.0146], ["N", 0.3302, 0.9997, 0.0128], ["N", 0.1621, 0.1633, 0.0139], ["N", 0.332, 0.495, 0.0133], ["N", 0.499, 0.8316, 0.0139], ["N", 0.5011, 0.3328, 0.0157], ["N", 0.6685, 0.6649, 0.0155], ["N", 0.833, 0.9967, 0.0135], ["N", 0.6595, 0.1588, 0.0117], ["N", 0.8329, 0.4948, 0.0129], ["N", 0.9985, 0.83, 0.0138], ["N", 0.0004, 0.3298, 0.0147], ["Ga", 0.1664, 0.6662, 0.0555], ["Ga", 0.3336, 0.0002, 0.0546], ["Ga", 0.1657, 0.1663, 0.055], ["Ga", 0.3322, 0.4989, 0.0553], ["Ga", 0.5, 0.834, 0.055], ["Ga", 0.5004, 0.3329, 0.0561], ["Ga", 0.6674, 0.6669, 0.0562], ["Ga", 0.8342, 0.9998, 0.0549], ["Ga", 0.665, 0.165, 0.0542], ["Ga", 0.8331, 0.4989, 0.0549], ["Ga", 0.0003, 0.8337, 0.0551], ["Ga", 0.0004, 0.333, 0.0554], ["N", 0.0, 0.5, 0.0687], ["N", 0.1667, 0.8333, 0.0687], ["N", 0.0, 0.0, 0.0687], ["N", 0.1667, 0.3333, 0.0687], ["N", 0.3333, 0.6667, 0.0687], ["N", 0.3333, 0.1667, 0.0687], ["N", 0.5, 0.5, 0.0687], ["N", 0.6667, 0.8333, 0.0687], ["N", 0.5, 0.0, 0.0687], ["N", 0.6667, 0.3333, 0.0687], ["N", 0.8333, 0.6667, 0.0687], ["N", 0.8333, 0.1667, 0.0687], ["Ga", 0.0, 0.5, 0.1102], ["Ga", 0.1667, 0.8333, 0.1102], ["Ga", 0.0, 0.0, 0.1102], ["Ga", 0.1667, 0.3333, 0.1102], ["Ga", 0.3333, 0.6667, 0.1102], ["Ga", 0.3333, 0.1667, 0.1102], ["Ga", 0.5, 0.5, 0.1102], ["Ga", 0.6667, 0.8333, 0.1102], ["Ga", 0.5, 0.0, 0.1102], ["Ga", 0.6667, 0.3333, 0.1102], ["Ga", 0.8333, 0.6667, 0.1102], ["Ga", 0.8333, 0.1667, 0.1102], ["N", 0.1667, 0.6667, 0.1238], ["N", 0.3333, 1.0, 0.1238], ["N", 0.1667, 0.1667, 0.1238], ["N", 0.3333, 0.5, 0.1238], ["N", 0.5, 0.8333, 0.1238], ["N", 0.5, 0.3333, 0.1238], ["N", 0.6667, 0.6667, 0.1238], ["N", 0.8333, 1.0, 0.1238], ["N", 0.6667, 0.1667, 0.1238], ["N", 0.8333, 0.5, 0.1238], ["N", 0.0, 0.8333, 0.1238], ["N", 1.0, 0.3333, 0.1238], ["Ga", 0.1667, 0.6667, 0.1654], ["Ga", 0.3333, 1.0, 0.1654], ["Ga", 0.1667, 0.1667, 0.1654], ["Ga", 0.3333, 0.5, 0.1654], ["Ga", 0.5, 0.8333, 0.1654], ["Ga", 0.5, 0.3333, 0.1654], ["Ga", 0.6667, 0.6667, 0.1654], ["Ga", 0.8333, 1.0, 0.1654], ["Ga", 0.6667, 0.1667, 0.1654], ["Ga", 0.8333, 0.5, 0.1654], ["Ga", 0.0, 0.8333, 0.1654], ["Ga", 1.0, 0.3333, 0.1654], ["N", 0.0, 0.5, 0.1789], ["N", 0.1667, 0.8333, 0.1789], ["N", 0.0, 0.0, 0.1789], ["N", 0.1667, 0.3333, 0.1789], ["N", 0.3333, 0.6667, 0.1789], ["N", 0.3333, 0.1667, 0.1789], ["N", 0.5, 0.5, 0.1789], ["N", 0.6667, 0.8333, 0.1789], ["N", 0.5, 0.0, 0.1789], ["N", 0.6667, 0.3333, 0.1789], ["N", 0.8333, 0.6667, 0.1789], ["N", 0.8333, 0.1667, 0.1789], ["Ga", 0.0, 0.5, 0.2205], ["Ga", 0.1667, 0.8333, 0.2205], ["Ga", 0.0, 0.0, 0.2205], ["Ga", 0.1667, 0.3333, 0.2205], ["Ga", 0.3333, 0.6667, 0.2205], ["Ga", 0.3333, 0.1667, 0.2205], ["Ga", 0.5, 0.5, 0.2205], ["Ga", 0.6667, 0.8333, 0.2205], ["Ga", 0.5, 0.0, 0.2205], ["Ga", 0.6667, 0.3333, 0.2205], ["Ga", 0.8333, 0.6667, 0.2205], ["Ga", 0.8333, 0.1667, 0.2205], ["N", 0.1667, 0.6667, 0.2341], ["N", 0.3333, 1.0, 0.2341], ["N", 0.1667, 0.1667, 0.2341], ["N", 0.3333, 0.5, 0.2341], ["N", 0.5, 0.8333, 0.2341], ["N", 0.5, 0.3333, 0.2341], ["N", 0.6667, 0.6667, 0.2341], ["N", 0.8333, 1.0, 0.2341], ["N", 0.6667, 0.1667, 0.2341], ["N", 0.8333, 0.5, 0.2341], ["N", 0.0, 0.8333, 0.2341], ["N", 1.0, 0.3333, 0.2341], ["H", 0.3333, 1.0, 0.2557], ["H", 0.1667, 0.1667, 0.2557], ["H", 0.3333, 0.5, 0.2557], ["H", 0.5, 0.8333, 0.2557], ["H", 0.6667, 0.6667, 0.2557], ["H", 0.6667, 0.1667, 0.2557], ["H", 0.8333, 0.5, 0.2557], ["H", 0.0, 0.8333, 0.2557], ["H", 1.0, 0.3333, 0.2557], ["O", 0.1005, 0.6986, 0.6894], ["O", 0.592, 0.119, 0.748], ["O", 0.9749, 0.7958, 0.8373], ["O", 0.47, 0.6847, 0.789], ["O", 0.9929, 0.311, 0.9158], ["O", 0.0815, 0.6681, 0.7559], ["La", 0.6641, 0.1791, 0.6673], ["O", 0.4682, 0.3615, 0.9182], ["O", 0.0423, 0.4914, 0.8283], ["O", 0.0186, 0.992, 0.9605], ["La", 0.9966, 0.4353, 0.7744], ["O", 0.0006, 0.4691, 0.9614], ["Si", 0.9034, 0.4676, 0.8474], ["O", 0.4888, 0.9614, 0.8754], ["O", 0.0031, 0.9563, 0.7486], ["Si", 0.9613, 0.9282, 0.7142], ["La", 0.1346, 0.5246, 0.6725], ["O", 0.608, 0.8184, 0.6367], ["La", 0.0737, 0.041, 0.9178], ["Si", 0.6379, 0.708, 0.8863], ["Si", 0.1589, 0.4572, 0.8436], ["O", 0.1304, 0.9616, 0.7982], ["O", 0.5024, 0.0779, 0.8259], ["O", 0.8615, 0.763, 0.7076], ["O", 0.8165, 0.3991, 0.9156], ["O", 0.4862, 0.2015, 0.6898], ["O", 0.4993, 0.9872, 0.6319], ["O", 0.8126, 0.6204, 0.6367], ["O", 0.8651, 0.9928, 0.7046], ["Si", 0.4083, 0.3038, 0.7645], ["O", 0.9662, 0.8101, 0.8958], ["O", 0.1576, 0.7881, 0.9623], ["O", 0.4668, 0.874, 0.6781], ["O", 0.249, 0.9288, 0.8464], ["O", 0.6026, 0.9481, 0.7945], ["O", 0.6275, 0.4893, 0.6931], ["Si", 0.6796, 0.6709, 0.9511], ["O", 0.0975, 0.0517, 0.8508], ["La", 0.2944, 0.5317, 0.9139], ["Si", 0.4324, 0.7585, 0.7052], ["O", 0.2446, 0.7246, 0.918], ["O", 0.0978, 0.003, 0.6944], ["O", 0.1438, 0.3372, 0.9596], ["La", 0.6806, 0.6933, 0.6715], ["O", 0.3298, 0.1988, 0.6344], ["Si", 0.4737, 0.8376, 0.644], ["O", 0.6786, 0.8723, 0.883], ["O", 0.3242, 0.6641, 0.9622], ["O", 0.9422, 0.2199, 0.7492], ["Si", 0.1967, 0.2223, 0.8494], ["Si", 0.4454, 0.81, 0.7984], ["O", 0.6586, 0.7921, 0.9638], ["La", 0.8883, 0.5715, 0.7168], ["Si", 0.6463, 0.084, 0.8154], ["Si", 0.1516, 0.0075, 0.7649], ["O", 0.7821, 0.4505, 0.8271], ["O", 0.8148, 0.6601, 0.9617], ["La", 0.9766, 0.6253, 0.9262], ["O", 0.7728, 0.4017, 0.7562], ["La", 0.2452, 0.9297, 0.676], ["O", 0.5824, 0.799, 0.7176], ["O", 0.4831, 0.4871, 0.6347], ["Si", 0.9561, 0.2822, 0.7171], ["Si", 0.8352, 0.4873, 0.6434], ["O", 0.3282, 0.8181, 0.7803], ["Si", 0.6537, 0.0024, 0.8757], ["Si", 0.3867, 0.2375, 0.8944], ["Si", 0.9019, 0.7238, 0.867], ["Si", 0.9929, 0.3221, 0.9511], ["Si", 0.1198, 0.9396, 0.832], ["O", 0.3579, 0.6106, 0.6903], ["O", 0.0068, 0.4459, 0.722], ["O", 0.2928, 0.0884, 0.9088], ["O", 0.8406, 0.4373, 0.6752], ["O", 0.2951, 0.5098, 0.8233], ["O", 0.4767, 0.6028, 0.8824], ["O", 0.177, 0.87, 0.6339], ["O", 0.6224, 0.3301, 0.9617], ["O", 0.7961, 0.1881, 0.705], ["O", 0.2504, 0.1753, 0.7652], ["La", 0.9976, 0.1122, 0.6609], ["O", 0.4535, 0.3457, 0.7324], ["O", 0.2, 0.3439, 0.6362], ["O", 0.1852, 0.5219, 0.8743], ["O", 0.5228, 0.2737, 0.7812], ["O", 0.536, 0.5153, 0.9619], ["O", 0.2603, 0.2729, 0.8823], ["O", 0.7166, 0.0606, 0.8435], ["O", 0.3314, 0.7008, 0.6336], ["O", 0.3561, 0.3424, 0.6805], ["O", 0.4282, 0.4368, 0.7837], ["O", 0.4984, 0.2663, 0.8702], ["Si", 0.4011, 0.9434, 0.8464], ["O", 0.0654, 0.2938, 0.6933], ["Si", 0.4944, 0.3475, 0.9514], ["O", 0.7333, 0.6711, 0.8641], ["Si", 0.3439, 0.521, 0.79], ["O", 0.9843, 0.5146, 0.6306], ["O", 0.3991, 0.809, 0.8312], ["O", 0.9345, 0.594, 0.8703], ["O", 0.095, 0.2871, 0.8441], ["O", 0.8763, 0.3344, 0.8662], ["Si", 0.346, 0.345, 0.6462], ["La", 0.5515, 0.3988, 0.832], ["La", 0.7207, 0.0091, 0.7419], ["O", 0.2191, 0.4828, 0.7694], ["O", 0.3166, 0.2583, 0.8274], ["O", 0.6873, 0.6821, 0.9173], ["O", 0.7385, 0.1238, 0.8987], ["O", 0.3464, 0.2395, 0.9653], ["O", 0.4335, 0.9367, 0.9596], ["Si", 0.6509, 0.2535, 0.7672], ["O", 0.2304, 0.9394, 0.7477], ["O", 0.838, 0.1675, 0.6369], ["Si", 0.8475, 0.292, 0.8995], ["O", 0.8591, 0.1846, 0.9627], ["Si", 0.237, 0.7951, 0.7516], ["Si", 0.3, 0.7908, 0.9493], ["Si", 0.4836, 0.3413, 0.6985], ["O", 0.3367, 0.7956, 0.726], ["O", 0.9092, 0.9233, 0.6318], ["O", 0.731, 0.2191, 0.7953], ["O", 0.6968, 0.3481, 0.6308]]}, "structure_after_r2scan": {"lattice_angstrom": [[9.567, 5.524, 0.0], [-9.567, 5.524, 0.0], [0.0, 0.0, 47.117]], "sites_fractional": [["Ga", 0.0023, 0.504, 0.5925], ["Ga", 0.1679, 0.836, 0.5961], ["Ga", 0.9983, 0.9964, 0.5962], ["Ga", 0.1692, 0.3335, 0.5958], ["Ga", 0.3329, 0.6705, 0.5943], ["Ga", 0.3325, 0.1677, 0.5951], ["Ga", 0.5016, 0.5026, 0.5955], ["Ga", 0.6663, 0.8379, 0.5965], ["Ga", 0.5005, 0.0046, 0.5923], ["Ga", 0.6689, 0.3371, 0.5926], ["Ga", 0.8363, 0.6695, 0.5966], ["Ga", 0.8335, 0.1681, 0.5979], ["N", 0.1691, 0.6702, 0.5809], ["N", 0.3344, 0.0048, 0.581], ["N", 0.165, 0.1663, 0.5818], ["N", 0.3343, 0.5029, 0.5822], ["N", 0.5012, 0.8353, 0.581], ["N", 0.5007, 0.3364, 0.5814], ["N", 0.6685, 0.6709, 0.5837], ["N", 0.8312, 0.0013, 0.5825], ["N", 0.6701, 0.1702, 0.5813], ["N", 0.8348, 0.505, 0.5802], ["N", 0.9995, 0.8314, 0.5817], ["N", 0.0025, 0.334, 0.5828], ["Ga", 0.1674, 0.668, 0.54], ["Ga", 0.3328, 0.0006, 0.5401], ["Ga", 0.166, 0.1662, 0.5407], ["Ga", 0.3331, 0.5002, 0.5406], ["Ga", 0.5006, 0.8333, 0.54], ["Ga", 0.4996, 0.3334, 0.5402], ["Ga", 0.6676, 0.6677, 0.5412], ["Ga", 0.833, 0.0003, 0.5412], ["Ga", 0.6681, 0.1672, 0.5401], ["Ga", 0.8337, 0.5015, 0.5397], ["Ga", 0.9998, 0.8328, 0.5408], ["Ga", 0.0002, 0.3324, 0.5409], ["N", 0.0, 0.5, 0.5268], ["N", 0.1667, 0.8333, 0.5268], ["N", 0.0, 0.0, 0.5268], ["N", 0.1667, 0.3333, 0.5268], ["N", 0.3333, 0.6667, 0.5268], ["N", 0.3333, 0.1667, 0.5268], ["N", 0.5, 0.5, 0.5268], ["N", 0.6667, 0.8333, 0.5268], ["N", 0.5, 0.0, 0.5268], ["N", 0.6667, 0.3333, 0.5268], ["N", 0.8333, 0.6667, 0.5268], ["N", 0.8333, 0.1667, 0.5268], ["Ga", 0.0, 0.5, 0.4852], ["Ga", 0.1667, 0.8333, 0.4852], ["Ga", 0.0, 0.0, 0.4852], ["Ga", 0.1667, 0.3333, 0.4852], ["Ga", 0.3333, 0.6667, 0.4852], ["Ga", 0.3333, 0.1667, 0.4852], ["Ga", 0.5, 0.5, 0.4852], ["Ga", 0.6667, 0.8333, 0.4852], ["Ga", 0.5, 0.0, 0.4852], ["Ga", 0.6667, 0.3333, 0.4852], ["Ga", 0.8333, 0.6667, 0.4852], ["Ga", 0.8333, 0.1667, 0.4852], ["N", 0.1667, 0.6667, 0.4717], ["N", 0.3333, 1.0, 0.4717], ["N", 0.1667, 0.1667, 0.4717], ["N", 0.3333, 0.5, 0.4717], ["N", 0.5, 0.8333, 0.4717], ["N", 0.5, 0.3333, 0.4717], ["N", 0.6667, 0.6667, 0.4717], ["N", 0.8333, 1.0, 0.4717], ["N", 0.6667, 0.1667, 0.4717], ["N", 0.8333, 0.5, 0.4717], ["N", 0.0, 0.8333, 0.4717], ["N", 1.0, 0.3333, 0.4717], ["Ga", 0.1667, 0.6667, 0.4301], ["Ga", 0.3333, 1.0, 0.4301], ["Ga", 0.1667, 0.1667, 0.4301], ["Ga", 0.3333, 0.5, 0.4301], ["Ga", 0.5, 0.8333, 0.4301], ["Ga", 0.5, 0.3333, 0.4301], ["Ga", 0.6667, 0.6667, 0.4301], ["Ga", 0.8333, 1.0, 0.4301], ["Ga", 0.6667, 0.1667, 0.4301], ["Ga", 0.8333, 0.5, 0.4301], ["Ga", 0.0, 0.8333, 0.4301], ["Ga", 1.0, 0.3333, 0.4301], ["N", 0.0, 0.5, 0.4165], ["N", 0.1667, 0.8333, 0.4165], ["N", 0.0, 0.0, 0.4165], ["N", 0.1667, 0.3333, 0.4165], ["N", 0.3333, 0.6667, 0.4165], ["N", 0.3333, 0.1667, 0.4165], ["N", 0.5, 0.5, 0.4165], ["N", 0.6667, 0.8333, 0.4165], ["N", 0.5, 0.0, 0.4165], ["N", 0.6667, 0.3333, 0.4165], ["N", 0.8333, 0.6667, 0.4165], ["N", 0.8333, 0.1667, 0.4165], ["Ga", 0.0, 0.5, 0.375], ["Ga", 0.1667, 0.8333, 0.375], ["Ga", 0.0, 0.0, 0.375], ["Ga", 0.1667, 0.3333, 0.375], ["Ga", 0.3333, 0.6667, 0.375], ["Ga", 0.3333, 0.1667, 0.375], ["Ga", 0.5, 0.5, 0.375], ["Ga", 0.6667, 0.8333, 0.375], ["Ga", 0.5, 0.0, 0.375], ["Ga", 0.6667, 0.3333, 0.375], ["Ga", 0.8333, 0.6667, 0.375], ["Ga", 0.8333, 0.1667, 0.375], ["N", 0.1667, 0.6667, 0.3614], ["N", 0.3333, 1.0, 0.3614], ["N", 0.1667, 0.1667, 0.3614], ["N", 0.3333, 0.5, 0.3614], ["N", 0.5, 0.8333, 0.3614], ["N", 0.5, 0.3333, 0.3614], ["N", 0.6667, 0.6667, 0.3614], ["N", 0.8333, 1.0, 0.3614], ["N", 0.6667, 0.1667, 0.3614], ["N", 0.8333, 0.5, 0.3614], ["N", 0.0, 0.8333, 0.3614], ["N", 1.0, 0.3333, 0.3614], ["H", 0.3333, 1.0, 0.3398], ["H", 0.1667, 0.1667, 0.3398], ["H", 0.3333, 0.5, 0.3398], ["H", 0.5, 0.8333, 0.3398], ["H", 0.6667, 0.6667, 0.3398], ["H", 0.6667, 0.1667, 0.3398], ["H", 0.8333, 0.5, 0.3398], ["H", 0.0, 0.8333, 0.3398], ["H", 1.0, 0.3333, 0.3398], ["Ga", 0.0026, 0.4971, 0.0014], ["Ga", 0.1636, 0.8304, 0.0006], ["Ga", 0.0003, 0.9974, 0.9984], ["Ga", 0.166, 0.3298, 0.9991], ["Ga", 0.3338, 0.6637, 0.0009], ["Ga", 0.3313, 0.17, 0.0007], ["Ga", 0.5027, 0.5008, 0.004], ["Ga", 0.6658, 0.8316, 0.0014], ["Ga", 0.4909, 0.9912, 0.9968], ["Ga", 0.663, 0.3291, 0.9997], ["Ga", 0.8338, 0.6643, 0.0018], ["Ga", 0.8325, 0.164, 0.0004], ["N", 0.167, 0.6646, 0.0145], ["N", 0.3306, 0.001, 0.0126], ["N", 0.1636, 0.1655, 0.0137], ["N", 0.3326, 0.4965, 0.0133], ["N", 0.4995, 0.8324, 0.0137], ["N", 0.5006, 0.3333, 0.0154], ["N", 0.6688, 0.6659, 0.0155], ["N", 0.8338, 0.998, 0.0131], ["N", 0.6604, 0.1594, 0.0116], ["N", 0.8328, 0.4955, 0.0131], ["N", 0.999, 0.8306, 0.0139], ["N", 0.0009, 0.3308, 0.0146], ["Ga", 0.1666, 0.6665, 0.0554], ["Ga", 0.3335, 0.0004, 0.0545], ["Ga", 0.166, 0.1666, 0.0548], ["Ga", 0.3321, 0.4992, 0.0552], ["Ga", 0.5001, 0.834, 0.0549], ["Ga", 0.5001, 0.3328, 0.056], ["Ga", 0.6675, 0.6672, 0.0562], ["Ga", 0.8342, 0.0001, 0.0547], ["Ga", 0.6651, 0.1649, 0.0541], ["Ga", 0.8331, 0.4991, 0.055], ["Ga", 0.0004, 0.8338, 0.0551], ["Ga", 0.0005, 0.3329, 0.0554], ["N", 0.0, 0.5, 0.0687], ["N", 0.1667, 0.8333, 0.0687], ["N", 0.0, 0.0, 0.0687], ["N", 0.1667, 0.3333, 0.0687], ["N", 0.3333, 0.6667, 0.0687], ["N", 0.3333, 0.1667, 0.0687], ["N", 0.5, 0.5, 0.0687], ["N", 0.6667, 0.8333, 0.0687], ["N", 0.5, 0.0, 0.0687], ["N", 0.6667, 0.3333, 0.0687], ["N", 0.8333, 0.6667, 0.0687], ["N", 0.8333, 0.1667, 0.0687], ["Ga", 0.0, 0.5, 0.1102], ["Ga", 0.1667, 0.8333, 0.1102], ["Ga", 0.0, 0.0, 0.1102], ["Ga", 0.1667, 0.3333, 0.1102], ["Ga", 0.3333, 0.6667, 0.1102], ["Ga", 0.3333, 0.1667, 0.1102], ["Ga", 0.5, 0.5, 0.1102], ["Ga", 0.6667, 0.8333, 0.1102], ["Ga", 0.5, 0.0, 0.1102], ["Ga", 0.6667, 0.3333, 0.1102], ["Ga", 0.8333, 0.6667, 0.1102], ["Ga", 0.8333, 0.1667, 0.1102], ["N", 0.1667, 0.6667, 0.1238], ["N", 0.3333, 1.0, 0.1238], ["N", 0.1667, 0.1667, 0.1238], ["N", 0.3333, 0.5, 0.1238], ["N", 0.5, 0.8333, 0.1238], ["N", 0.5, 0.3333, 0.1238], ["N", 0.6667, 0.6667, 0.1238], ["N", 0.8333, 1.0, 0.1238], ["N", 0.6667, 0.1667, 0.1238], ["N", 0.8333, 0.5, 0.1238], ["N", 0.0, 0.8333, 0.1238], ["N", 1.0, 0.3333, 0.1238], ["Ga", 0.1667, 0.6667, 0.1654], ["Ga", 0.3333, 1.0, 0.1654], ["Ga", 0.1667, 0.1667, 0.1654], ["Ga", 0.3333, 0.5, 0.1654], ["Ga", 0.5, 0.8333, 0.1654], ["Ga", 0.5, 0.3333, 0.1654], ["Ga", 0.6667, 0.6667, 0.1654], ["Ga", 0.8333, 1.0, 0.1654], ["Ga", 0.6667, 0.1667, 0.1654], ["Ga", 0.8333, 0.5, 0.1654], ["Ga", 0.0, 0.8333, 0.1654], ["Ga", 1.0, 0.3333, 0.1654], ["N", 0.0, 0.5, 0.1789], ["N", 0.1667, 0.8333, 0.1789], ["N", 0.0, 0.0, 0.1789], ["N", 0.1667, 0.3333, 0.1789], ["N", 0.3333, 0.6667, 0.1789], ["N", 0.3333, 0.1667, 0.1789], ["N", 0.5, 0.5, 0.1789], ["N", 0.6667, 0.8333, 0.1789], ["N", 0.5, 0.0, 0.1789], ["N", 0.6667, 0.3333, 0.1789], ["N", 0.8333, 0.6667, 0.1789], ["N", 0.8333, 0.1667, 0.1789], ["Ga", 0.0, 0.5, 0.2205], ["Ga", 0.1667, 0.8333, 0.2205], ["Ga", 0.0, 0.0, 0.2205], ["Ga", 0.1667, 0.3333, 0.2205], ["Ga", 0.3333, 0.6667, 0.2205], ["Ga", 0.3333, 0.1667, 0.2205], ["Ga", 0.5, 0.5, 0.2205], ["Ga", 0.6667, 0.8333, 0.2205], ["Ga", 0.5, 0.0, 0.2205], ["Ga", 0.6667, 0.3333, 0.2205], ["Ga", 0.8333, 0.6667, 0.2205], ["Ga", 0.8333, 0.1667, 0.2205], ["N", 0.1667, 0.6667, 0.2341], ["N", 0.3333, 1.0, 0.2341], ["N", 0.1667, 0.1667, 0.2341], ["N", 0.3333, 0.5, 0.2341], ["N", 0.5, 0.8333, 0.2341], ["N", 0.5, 0.3333, 0.2341], ["N", 0.6667, 0.6667, 0.2341], ["N", 0.8333, 1.0, 0.2341], ["N", 0.6667, 0.1667, 0.2341], ["N", 0.8333, 0.5, 0.2341], ["N", 0.0, 0.8333, 0.2341], ["N", 1.0, 0.3333, 0.2341], ["H", 0.3333, 1.0, 0.2557], ["H", 0.1667, 0.1667, 0.2557], ["H", 0.3333, 0.5, 0.2557], ["H", 0.5, 0.8333, 0.2557], ["H", 0.6667, 0.6667, 0.2557], ["H", 0.6667, 0.1667, 0.2557], ["H", 0.8333, 0.5, 0.2557], ["H", 0.0, 0.8333, 0.2557], ["H", 1.0, 0.3333, 0.2557], ["O", 0.1084, 0.7136, 0.6903], ["O", 0.6149, 0.1457, 0.7478], ["O", 0.984, 0.8031, 0.8379], ["O", 0.4886, 0.6901, 0.7907], ["O", 0.9985, 0.3276, 0.9157], ["O", 0.0954, 0.6848, 0.756], ["La", 0.6715, 0.1904, 0.6678], ["O", 0.4789, 0.3715, 0.9181], ["O", 0.0378, 0.4906, 0.8285], ["O", 0.0268, 0.9922, 0.9609], ["La", 0.0201, 0.4576, 0.774], ["O", 0.0028, 0.4726, 0.9619], ["Si", 0.9024, 0.4714, 0.8478], ["O", 0.4966, 0.9617, 0.8764], ["O", 0.016, 0.9405, 0.7501], ["Si", 0.9664, 0.9291, 0.7162], ["La", 0.1495, 0.5496, 0.6737], ["O", 0.621, 0.8263, 0.6371], ["La", 0.111, 0.047, 0.9196], ["Si", 0.646, 0.7134, 0.8862], ["Si", 0.159, 0.459, 0.842], ["O", 0.1499, 0.9552, 0.7988], ["O", 0.5058, 0.0763, 0.8268], ["O", 0.8529, 0.769, 0.7071], ["O", 0.8121, 0.4021, 0.9158], ["O", 0.4781, 0.1887, 0.6895], ["O", 0.5092, 0.994, 0.6316], ["O", 0.8171, 0.6291, 0.6364], ["O", 0.8858, 0.014, 0.7117], ["Si", 0.4102, 0.3019, 0.7654], ["O", 0.9774, 0.8178, 0.8965], ["O", 0.1592, 0.7917, 0.962], ["O", 0.4763, 0.8848, 0.6778], ["O", 0.2553, 0.923, 0.8483], ["O", 0.6158, 0.9573, 0.7956], ["O", 0.6238, 0.4747, 0.6948], ["Si", 0.6801, 0.6707, 0.9512], ["O", 0.1171, 0.0608, 0.8495], ["La", 0.3005, 0.5398, 0.9118], ["Si", 0.452, 0.7744, 0.705], ["O", 0.2457, 0.7277, 0.9178], ["O", 0.0988, 0.0035, 0.6954], ["O", 0.1464, 0.3397, 0.9594], ["La", 0.6432, 0.6689, 0.6757], ["O", 0.3396, 0.1983, 0.6339], ["Si", 0.4852, 0.8458, 0.644], ["O", 0.6877, 0.8775, 0.8837], ["O", 0.3249, 0.6657, 0.9619], ["O", 0.9577, 0.2431, 0.7497], ["Si", 0.2091, 0.2314, 0.8497], ["Si", 0.4613, 0.8155, 0.7992], ["O", 0.66, 0.7929, 0.9636], ["La", 0.8971, 0.5877, 0.7177], ["Si", 0.6537, 0.0917, 0.8168], ["Si", 0.1672, 0.0049, 0.7658], ["O", 0.785, 0.4632, 0.8276], ["O", 0.8152, 0.6603, 0.9618], ["La", 0.9745, 0.6251, 0.9267], ["O", 0.791, 0.4225, 0.7592], ["La", 0.2484, 0.9467, 0.6739], ["O", 0.6016, 0.8215, 0.7182], ["O", 0.4816, 0.4845, 0.6351], ["Si", 0.9731, 0.3012, 0.7171], ["Si", 0.8425, 0.4984, 0.6439], ["O", 0.3469, 0.82, 0.7795], ["Si", 0.6625, 0.0077, 0.8766], ["Si", 0.4091, 0.2531, 0.8929], ["Si", 0.913, 0.7322, 0.8676], ["Si", 0.9971, 0.3275, 0.9509], ["Si", 0.1337, 0.9413, 0.8325], ["O", 0.3975, 0.6294, 0.6886], ["O", 0.0143, 0.4625, 0.7217], ["O", 0.328, 0.1006, 0.9065], ["O", 0.8484, 0.4522, 0.6759], ["O", 0.2779, 0.5084, 0.8177], ["O", 0.4865, 0.6067, 0.8802], ["O", 0.1895, 0.8549, 0.6332], ["O", 0.6234, 0.3292, 0.9619], ["O", 0.8188, 0.1999, 0.7029], ["O", 0.2525, 0.1734, 0.768], ["La", 0.9835, 0.1206, 0.6651], ["O", 0.4434, 0.3283, 0.7325], ["O", 0.1997, 0.3362, 0.6359], ["O", 0.1993, 0.5329, 0.8719], ["O", 0.5337, 0.2865, 0.7821], ["O", 0.5374, 0.5152, 0.9623], ["O", 0.2713, 0.2757, 0.8829], ["O", 0.7252, 0.0675, 0.8446], ["O", 0.3456, 0.7047, 0.6338], ["O", 0.3567, 0.3378, 0.6804], ["O", 0.4288, 0.4409, 0.7816], ["O", 0.5228, 0.2975, 0.8687], ["Si", 0.4088, 0.9415, 0.8474], ["O", 0.0896, 0.321, 0.694], ["Si", 0.4974, 0.3485, 0.9511], ["O", 0.7454, 0.6819, 0.8644], ["Si", 0.3518, 0.5326, 0.7864], ["O", 0.9905, 0.5203, 0.6311], ["O", 0.4096, 0.8097, 0.8316], ["O", 0.941, 0.5995, 0.8709], ["O", 0.1023, 0.2911, 0.8451], ["O", 0.8745, 0.3382, 0.8666], ["Si", 0.3451, 0.339, 0.6462], ["La", 0.5649, 0.4349, 0.8314], ["La", 0.7378, 0.0294, 0.7443], ["O", 0.2457, 0.5168, 0.7627], ["O", 0.3325, 0.2826, 0.8279], ["O", 0.6879, 0.6806, 0.9173], ["O", 0.7451, 0.1288, 0.8998], ["O", 0.347, 0.2349, 0.9638], ["O", 0.4345, 0.9386, 0.9595], ["Si", 0.6673, 0.2725, 0.7692], ["O", 0.2598, 0.9538, 0.7481], ["O", 0.8331, 0.1693, 0.6366], ["Si", 0.8479, 0.2976, 0.8999], ["O", 0.8623, 0.1897, 0.9622], ["Si", 0.2545, 0.8036, 0.7514], ["Si", 0.3012, 0.7926, 0.9491], ["Si", 0.4776, 0.328, 0.6991], ["O", 0.342, 0.7913, 0.7249], ["O", 0.9779, 0.975, 0.6336], ["O", 0.7387, 0.2282, 0.7971], ["O", 0.7045, 0.3569, 0.6312]]}, "definitions": "The barrier for holes is the channel's valence edge less the insulator's, and that for electrons is the insulator's conduction edge less the channel's. By our own rule, the glass's valence edge passes over one filled level for every 20 anions, which in oxides usually puts it 0.2 to 0.7 eV under the highest, and with nitrogen can put it further. Its conduction edge passes over up to as many empty levels that are spread over fewer than ten atoms.", "run_times": ["r²SCAN and HSE06 on the channel's crystal (4 atoms): 11 s on 16 vCPUs (Intel Xeon).", "melt, quench and vibrations of the glass with PET-MAD, 6 runs (114 atoms): 1,766 to 1,977 s each on 4 vCPUs (AMD EPYC).", "r²SCAN relaxation of the glass in the DFT code, 6 runs (114 atoms): 134 to 541 s each on 16 vCPUs (AMD EPYC, Intel Xeon).", "levels of the glass in the DFT code, once with HSE06 and twice with dielectric-dependent PBE0, 6 runs (114 atoms): 305 to 503 s each on 16 vCPUs (AMD EPYC, Intel Xeon).", "melt and quench of the insulator on the channel with PET-MAD, 10 runs (291 atoms): 707 to 1,749 s each on 16 vCPUs (AMD EPYC, Intel Xeon).", "r²SCAN relaxation of the stack in the DFT code, 10 runs (381 atoms): 440 to 831 s each on 16 vCPUs (AMD EPYC, Intel Xeon)."]}